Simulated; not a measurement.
{"formula": "YbCdTiSbO7", "space_group": "Imma", "property": "Mössbauer parameters", "of": {"nucleus": "121Sb"}, "method": {"name": "r²SCAN", "program": "dft", "known_error": "In our tests its isomer shifts missed 16 measured ones by 0.5 mm/s on average, and its quadrupole couplings missed 83 measured ones of various elements, three of them Sb's, by 10% in the median."}, "notes": ["The parameters are for atoms at rest. Velocities are for the γ ray of 37.13 keV. The coupling is eQVzz, for the ground level's tabulated quadrupole moment Q of −543 mb (Stone, IAEA, INDC(NDS)-0833, 2021).", "The hyperfine field rests on the calculated magnetic order, leaves out its orbital and dipolar parts, and isn't given as a value. At Sb in Pd₂MnSb it was 15% too large (Phys. Rev. C 13, OSTI 7362589).", "The isomer shift is against InSb, from the density at the nucleus by a straight line that is fitted to the measured shifts of 16 sites. In our tests that line put InSb itself at +0.47 mm/s, and not at zero. How well it ranks similar crystals hasn't been tested.", "Spin–orbit coupling is left out, which can move the gradients at and beside Yb and Sb. In our tests it moved some heavy elements' by next to nothing, and Bi's in Bi₂Se₃ by over half.", "The gradients are those of the magnetic state, whose order, uneven filling of the orbitals or slight distortion can give a site a gradient or an asymmetry that the structure's symmetry forbids.", "The remaining notes are on the crystal's structure and ground state.", "r²SCAN binds trivalent Yb too weakly, by about 0.6 eV for each Yb atom beyond its usual error, and divalent YbCl₂ by 0.4, in our tests against measurement. It also puts Yb's filled 4f levels too high, which narrows the gap of a compound of divalent Yb or closes it.", "Beside the open 4f shell of trivalent Ce, Eu or Yb, the gap in r²SCAN usually opens at the 4f levels, and was 4 to 8 times too narrow in our tests on five oxides.", "With spin–orbit coupling a gap in r²SCAN is usually too narrow, so it needn't be nearer the real one than the gap without.", "r²SCAN can choose the wrong magnetic order, or give one to a crystal that really has none."], "caution": "The crystal's structure or ground state is in some doubt; see the notes after the results.", "values": {"sites": {"Sb": {"isomer_shift_mm_per_s": 8.41, "quadrupole_coupling_mm_per_s": -3.21, "Vzz_1e21_V_per_m2": 7.31, "asymmetry": 0.75, "Vzz_axis": "towards a neighbouring O", "contact_hyperfine_field_T": null}}}, "structure": {"cell": {"a": 7.089, "b": 7.317, "c": 10.157}, "sites": [["Yb", "4a", 0, 0, 0], ["Cd", "4c", 0.25, 0.25, 0.25], ["Ti", "4d", 0.25, 0.25, 0.75], ["Sb", "4b", 0, 0, 0.5], ["O", "4e", 0, 0.25, 0.1187], ["O", "4e", 0, 0.25, 0.4206], ["O", "4e", 0, 0.25, 0.8236], ["O", "16j", 0.2065, 0.0549, 0.6216]], "relaxed_in": "r²SCAN", "starting_structure": "a calculated one from the Alexandria database"}, "ground_state": {"method": "r²SCAN", "program": "dft", "energy_above_hull_meV_per_atom": 0, "magnetic_order": "ferromagnetic", "kind_of_order_is_decided_in_this_method": false}, "notes_on_the_results": {"notes": ["At Sb the calculation gives a contact hyperfine field of −0.9 T, counted as positive along the crystal's net spin moment.", "By Löwdin's projections, Sb's valence shell holds 0.95 s and 1.77 p electrons, of which the p orbital along the axis of Vzz holds 0.59 electrons, and the two across it 0.59 each on average. These counts move charge from anions to cations, so they compare only between sites with like neighbours, and to about 0.03 electron. In our tests an imbalance of under 0.2 electron followed the gradient poorly. In a few test crystals an s electron was worth about −19 mm/s of shift, and a p electron +1.", "The remaining notes are on the crystal's structure and ground state.", "The magnetic order is undecided, since the lowest states are too close to rank with confidence."]}, "run_times": {"this_property": ["r²SCAN single point with electric field gradients (22 atoms, 180 k-points, spin-polarised): 1.8 min on 16 vCPUs (Intel Xeon).", "r²SCAN single point (22 atoms, 180 k-points, spin-polarised): 2.0 min on 16 vCPUs (Intel Xeon).", "Together these used 61 vCPU-minutes."]}}